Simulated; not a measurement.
{"formula": "TiRuAl2", "space_group": "F-43m", "property": "spin–orbit splittings at the band edges", "method": {"name": "r²SCAN with spin–orbit coupling", "program": "dft", "known_error": "In our tests on 11 semiconductors with no atom heavier than tellurium, r²SCAN's split-off energies were typically 5% under the measured ones (in Carrier and Wei, arXiv:cond-mat/0403409), while its gaps are usually too narrow, and its spin splittings have had only one test against measurement (Sakano et al., arXiv:1205.3005)."}, "notes": ["The bands, and so the gap, were made self-consistent with spin–orbit coupling, with no atom moved.", "The remaining notes are on the crystal's structure and ground state.", "In an intermetallic compound, boride, carbide or silicide of a transition metal, the gap in r²SCAN can be too wide as well as too narrow."], "values": {"r²SCAN_gap_without_the_coupling_eV": 0.62, "r²SCAN_gap_with_the_coupling_eV": 0.61, "valence_top_at": "L", "conduction_bottom_at": "L", "valence_spin_splitting_meV": 0, "valence_spin_splitting_coefficient_α_eV_Å": "under 0.05", "conduction_spin_splitting_meV": 0, "conduction_spin_splitting_coefficient_α_eV_Å": 0.11}, "structure": {"cell": {"a": 6.117}, "sites": [["Ti", "4a", 0, 0, 0], ["Ru", "4c", 0.25, 0.25, 0.25], ["Al", "4b", 0.5, 0.5, 0.5], ["Al", "4d", 0.75, 0.75, 0.75]], "relaxed_in": "r²SCAN", "starting_structure": "a calculated one from the Open Quantum Materials Database"}, "ground_state": {"method": "r²SCAN", "program": "dft", "energy_above_hull_meV_per_atom": 67, "magnetic_order": "none"}, "notes_on_the_results": {"notes": ["Without the coupling, neither edge is a threefold level that lies clear of the other bands, so no split-off energy is given.", "Spins at the valence edge: the band's two branches lie within 1 meV of each other. Near L they have no splitting that is linear in k, or one with a coefficient under 0.05 eV Å. The fit gives about 0.016, which is too small to be resolved here.", "Spins at the conduction edge: the band's two branches lie within 1 meV of each other. Near L they part by 2αk, with a linear coefficient α of 0.11 eV Å across [1 1 1] and next to nothing along it. The spins circle round the point at right angles to k, in Rashba's pattern. Their component along any one axis makes up at most 50% of their squared length, with each direction of k weighted by its splitting squared. The points that are equivalent to it, or nearly, have other axes, and over them all the share is 33%. Rashba's pattern makes up 100% of the spins' squared length, with the same weights."]}, "run_times": {"this_property": ["r²SCAN+SOC single point with band energies (4 atoms, 7×7×7 k-mesh, with a search for the band edges over many further k-points): 8 s on 4 vCPUs (AMD EPYC)."]}}